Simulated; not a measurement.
{"material": "amorphous Sn₈₀Zr₁₄Zn₆ oxide", "nominal_atomic_percent": {"O": 65.99, "Sn": 27.21, "Zn": 2.04, "Zr": 4.76}, "how_its_cells_were_made": "The learned potential PET-MAD-S 1.6 cooled 6 melts of about 100 atoms (starting temperature 3000 to 3600 K) at 66 to 79 K/ps, with its pressure corrected to DFT's, to 45% of their starting temperature, and then to 300 K in a few ps. VASP, in r²SCAN+rVV10 without spin, then relaxed each glass's atoms and volume at 0 K. Springs kept the hot anions from pairing. So fast a quench leaves more disorder than a real glass has, and the composition may really crystallise or unmix.", "cell": "Number 4 of 6. One cell's values scatter about the glass's.", "atoms_in_the_cell": {"O": 66, "Sn": 27, "Zn": 2, "Zr": 5}, "structure": {"method": "A learned potential's quench, last relaxed in r²SCAN+rVV10 by our DFT code.", "cubic_cell_side_angstrom": 10.822, "positions_angstrom": {"O": [[2.68, 0.9, 0.92], [1.66, 10.26, 3.14], [1.58, 3.72, 1.59], [4.99, 6.68, 3.3], [10.07, 9.87, 0.77], [8.72, 7.16, 6.42], [2.07, 8.44, 1.46], [10.72, 0.54, 7.42], [0.6, 6.23, 7.09], [5.27, 10.11, 5.06], [7.99, 2.88, 8.97], [5.33, 1.25, 0.66], [7.73, 8.97, 1.5], [5.23, 8.27, 0.74], [2.22, 2.59, 8.28], [9.87, 7.45, 3.29], [9.93, 1.94, 4.96], [3.37, 5.06, 8.86], [1.6, 6.29, 4.01], [2.1, 0.45, 5.48], [9.53, 4.44, 0.3], [7.36, 10.59, 10.58], [5.83, 9.71, 7.74], [7.77, 5.24, 3.27], [1.18, 6.14, 0.83], [3.61, 3.14, 0.1], [10.15, 3.7, 2.96], [5.21, 4.21, 6.79], [0.22, 1.81, 10.42], [7.38, 1.5, 6.03], [0.97, 4.65, 9.53], [1.39, 10.27, 9.68], [9.26, 7.1, 0.62], [2.24, 8.7, 7.55], [6.95, 0.19, 2.84], [6.85, 6.0, 0.99], [5.88, 7.29, 6.45], [9.71, 10.26, 3.85], [3.45, 0.51, 7.95], [10.65, 3.69, 7.45], [4.91, 1.91, 5.94], [4.49, 9.35, 2.71], [8.59, 1.76, 1.07], [9.09, 9.56, 8.53], [10.22, 4.86, 5.06], [7.39, 8.04, 4.0], [10.75, 7.94, 9.51], [4.3, 1.15, 3.34], [1.86, 2.39, 3.66], [6.19, 5.37, 9.11], [6.69, 3.56, 0.53], [3.1, 6.05, 6.46], [8.23, 9.75, 6.06], [3.32, 8.41, 4.88], [10.81, 1.05, 2.1], [6.95, 2.86, 3.65], [4.46, 7.49, 8.84], [7.26, 7.87, 9.5], [4.02, 6.04, 0.63], [4.26, 10.19, 10.2], [8.01, 4.11, 6.31], [0.23, 8.76, 5.96], [4.34, 3.98, 2.73], [2.07, 3.63, 5.85], [9.06, 5.7, 8.87], [5.6, 1.96, 8.93]], "Sn": [[8.7, 3.62, 4.42], [8.8, 8.85, 10.41], [5.66, 6.86, 10.33], [6.2, 4.38, 2.34], [3.98, 9.42, 8.36], [0.22, 2.14, 8.54], [9.28, 8.48, 4.92], [3.38, 10.31, 4.13], [4.77, 5.92, 7.55], [3.24, 2.44, 2.09], [9.52, 5.38, 6.91], [1.82, 7.45, 5.86], [3.78, 7.56, 1.97], [6.08, 1.12, 4.45], [10.43, 2.85, 1.17], [5.47, 8.09, 4.65], [2.55, 4.82, 10.82], [6.49, 2.82, 7.26], [0.53, 0.84, 4.05], [0.36, 9.4, 8.15], [8.85, 10.82, 2.09], [7.04, 1.74, 10.46], [1.83, 4.69, 7.61], [10.57, 6.11, 10.26], [8.1, 7.07, 2.32], [7.83, 4.65, 10.07], [3.03, 1.9, 6.49]], "Zn": [[0.74, 7.22, 2.4], [9.1, 0.64, 6.24]], "Zr": [[5.78, 10.16, 1.17], [1.28, 10.29, 0.85], [3.8, 1.36, 9.86], [1.08, 4.3, 4.03], [7.38, 8.61, 7.52]]}}, "density": {"method": "The volume that VASP's r²SCAN+rVV10 gave after the learned potential's quench.", "known_error": "It was 4% from the measured density (root mean square) in 45 oxide glasses and dense films.", "g_per_cm3": 6.35}, "thermal_conductivity": {"method": "Calculated by the harmonic theory of Allen and Feldman, in r²SCAN+rVV10 without spin, by our plane-wave PAW DFT code. That relaxed the cell's atoms again at its volume, to 0.003 eV/Å, and found its force constants by perturbation theory, at 500 eV and Γ. They were interpolated to 4×4×4 wavevectors, with the long-ranged forces of the Born charges. A mode's diffusivity sums its couplings to the others by the heat flux, and we gave that sum's delta function a Gaussian's standard deviation of 1.1 meV, which is four spacings of the lower half of the modes. The modes have Bose–Einstein statistics, and the structure is frozen at every temperature. Anharmonicity, the long free paths of sound waves, any electrons' heat and a film's interfaces are left out.", "known_error": "It usually reads low, and it failed its check on films. For about 55 bulk oxide glasses at room temperature, it gave a median 0.8 of the measured value, and 0.65 to 1.1 for eight in ten. About a quarter of those were measured as diffusivities, which we multiplied by our own heat capacities. For 19 oxide and nitride films the median was 0.8 too, but that range was 0.5 to 1.6, and it predicted the changes between one laboratory's films no better than assuming none. In–Zn and In–Ga–Zn oxides read 0.45 to 0.75, and no oxide of Hf or Zr could be checked. Other temperatures are nearly unchecked, and the cold values can be much lower still, as Si₃N₄'s was at 100 K.", "at_300_k_w_per_m_k": 0.861, "along_x_y_and_z_at_300_k_w_per_m_k": [0.883, 0.869, 0.831], "by_temperature_w_per_m_k": {"100 K": 0.455, "150 K": 0.615, "200 K": 0.727, "250 K": 0.805, "300 K": 0.861, "400 K": 0.93, "500 K": 0.968, "600 K": 0.991}}, "dielectric_response": {"method": "Perturbation theory in r²SCAN+rVV10 by our DFT code, on a shifted 2×2×2 mesh, with the ions' part from the harmonic modes at Γ. One soft mode can dominate that part in a cell.", "known_error": "These weren't themselves checked against measurements. In 356 oxide cells both constants were a median 2% above those of a method in VASP, whose static constant erred by about 25% against measured oxides. That one was 1.6 to 1.8 times too high for five of nine films with much La or Zr, and only 0.4 to 0.6 of the four highest measured constants, those of Nb₂O₅, SrTa₂O₆, LaLuO₃ and a bismuth borate.", "electronic_dielectric_constant": 4.31, "static_dielectric_constant": 14.9, "mean_born_charges_e": {"O": -2.16, "Sn": 4.18, "Zn": 2.28, "Zr": 5.01}}, "run_times": ["r²SCAN+rVV10 relaxation, perturbation theory with a field and Allen–Feldman sums in our DFT code (100 atoms): 579 s on 16 vCPUs (AMD EPYC)."]}